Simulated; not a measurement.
{"formula": "CaLa3Ag4", "space_group": "P4/mmm", "property": "relaxed structure and formation energy", "method": {"name": "r²SCAN", "program": "dft", "known_error": "On alloys and other crystals with few anions or none in our tests, it missed measured formation enthalpies by 0.05 eV per atom and volumes by 1.5% on average. Its competing phases and elements may have used any of our builds. Put on one zero, their energies agreed within 0.13 meV per atom in nine of ten, but about one magnetic run in fifty ended in another state."}, "notes": ["A learned potential took the relaxation's first steps, and DFT finished it. No distortion of lower symmetry was looked for, except any that an order of spins or orbitals brings, so the crystal may be unstable against one.", "The hull is built from a list of measured and predicted phases of these elements, in the same method. Most of those were relaxed by a learned potential and then loosely by DFT, which in a few left the potential's cell as it was.", "In our tests the cohesive energies of 22 transition metals missed by 0.4 eV per atom on average, and a compound carries its elements' errors in proportion.", "The states at the Fermi level are averaged over about 0.1 eV.", "A label such as La1 counts that element's sites, in the structure's order.", "The formation energy is relative to fcc Ca, double hcp La and fcc Ag.", "Our list of phases has no other structure of this formula, so none was compared."], "values": {"formation_energy_eV_per_atom": -0.274, "energy_above_hull_meV_per_atom": 11, "cohesive_energy_eV_per_atom": 3.44, "band_gap_eV": 0.0, "states_at_fermi_level_per_eV_per_atom": 0.8, "unenhanced_sommerfeld_coefficient_mJ_per_K2_per_mol_of_atoms": 1.88, "density_g_per_cm3": 6.81, "volume_Å3_per_atom": 27.08, "magnetic_order": "none", "dimensions_of_bonding": 3, "is_polar": false, "nearest_neighbours_Å": {"Ca–Ag": 3.27, "La–Ag": 3.27}, "neighbours": {"Ca": "8 Ag at 3.27 Å and 6 La (2 at 3.75 and 4 at 3.80 Å)", "La1": "8 Ag at 3.29 Å, 2 Ca at 3.75 Å and 4 La at 3.80 Å", "La2": "8 Ag at 3.27 Å, 2 La at 3.75 Å and 4 Ca at 3.80 Å", "La3": "8 Ag at 3.29 Å and 6 La (2 at 3.75 and 4 at 3.80 Å)", "Ag": "2 Ca at 3.27 Å, 6 La (2 at 3.27 and 4 at 3.29 Å) and 6 Ag (1 at 3.72, 1 at 3.79 and 4 at 3.80 Å)"}, "lowest_mixture_of_other_formulas": [{"formula": "CaLaAg2", "space_group": "Fm-3m", "share_of_atoms": 0.5, "formation_energy_eV_per_atom": -0.302, "structure_is_from": "the Materials Project"}, {"formula": "LaAg", "space_group": "Pnma", "share_of_atoms": 0.5, "formation_energy_eV_per_atom": -0.268, "structure_is_by_analogy": true}], "energy_above_that_mixture_meV_per_atom": 11}, "structure": {"cell": {"a": 5.373, "c": 7.503}, "sites": [["Ca", "1a", 0, 0, 0], ["La", "1b", 0, 0, 0.5], ["La", "1c", 0.5, 0.5, 0], ["La", "1d", 0.5, 0.5, 0.5], ["Ag", "4i", 0, 0.5, 0.2476]], "relaxed_in": "r²SCAN", "before_relaxation": {"source": "a calculated one from the Alexandria database", "space_group": "P4/mmm", "cell": {"a": 5.377, "c": 7.576}, "sites": [["Ca", "1a", 0, 0, 0], ["La", "1b", 0, 0, 0.5], ["La", "1c", 0.5, 0.5, 0], ["La", "1d", 0.5, 0.5, 0.5], ["Ag", "4i", 0, 0.5, 0.2472]]}}, "notes_on_the_results": {"notes": ["The relaxed crystal is itself among the listed phases, one from Alexandria.", "No lower state came from starting with parallel or opposed spins."]}, "run_times": {"relaxation_and_ground_state": ["The learned potential PET-MAD, first guess at the structure, which DFT may not use (8 atoms): 11 s on 4 vCPUs (AMD EPYC).", "r²SCAN single point, 12 runs: from 11 s (8 atoms, 150 k-points, spin-polarised, light settings) to 77 s (16 atoms, 100 k-points, spin-polarised, light settings) on 4 vCPUs, summing to 4.6 min.", "r²SCAN single point (16 atoms, 96 k-points, spin-polarised, light settings): 22 s on 16 vCPUs (AMD EPYC).", "r²SCAN relaxation (8 atoms, 245 k-points, 4 steps): 8 s on 16 vCPUs (AMD EPYC).", "r²SCAN single point with band energies (8 atoms, 216 k-points, bands at 100 k-points): 32 s on 4 vCPUs (AMD EPYC).", "Together these used 29 vCPU-minutes."]}}